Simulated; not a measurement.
{"formula": "Y2CdS4", "space_group": "Fd-3m", "property": "surface energy and band edges", "of": {"face": "(1 1 0)", "termination": "half a plane of Y, with S at 0.11 Å beneath it as cut"}, "method": {"name": "r²SCAN+rVV10 on a slab, with HSE06 for the band edges that are marked so", "program": "dft", "known_error": "In our tests on ten faces, ionisation energies were on average 0.4 eV off in HSE06 and 0.8 in r²SCAN, and up to 1.1 and 1.7 too low (MgO), and seven faces' affinities 0.3 and 0.4 eV off on average, and up to 0.9 and 1.2; the surface energy is untested."}, "notes": ["The band edges are the crystal's own, and leave out the face's states in the gap.", "The cut leaves half of one plane on each side, and a face that ends in a whole plane can have very different values.", "The cut breaks 6.8 Y–S (2.73 Å) and 4.5 Cd–S (2.55 Å) bonds per nm², for the two new faces together.", "The slab is bare and stoichiometric. A learned potential (PET-OMat) chose its cut and starting positions, from which r²SCAN+rVV10 relaxed it, with its middle held. A reconstruction may have been missed.", "The remaining notes are on the crystal's structure and ground state.", "The gap in r²SCAN+rVV10 is typically 20 to 30% too narrow, by our tests."], "caution": "Some of these results are doubtful; see the notes after them.", "values": {"surface_energy_J_per_m2": 1.08, "ionisation_energy_eV": 5.58, "electron_affinity_eV": 4.04, "ionisation_energy_hse06_eV": 5.94, "electron_affinity_hse06_eV": 3.84, "gap_at_face_eV": 0.83, "filled_surface_states_above_valence_top_eV": 0.71, "tensile_surface_stress_averaged_over_directions_N_per_m": 0.1, "outer_atoms_move_out_from_slab_middle_A": {"Y": -0.16}}, "structure": {"origin_choice": 2, "cell": {"a": 11.206}, "sites": [["Y", "16c", 0, 0, 0], ["Cd", "8b", 0.375, 0.375, 0.375], ["S", "32e", 0.2434, 0.2434, 0.2434]], "relaxed_in": "r²SCAN+rVV10", "starting_structure": "a calculated one from the Materials Project", "slab": {"atoms": 70, "thickness_A": 19.8, "surface_cell": {"a": 7.92, "b": 11.21, "gamma": 90.0}}}, "ground_state": {"method": "r²SCAN+rVV10", "program": "dft", "energy_above_hull_meV_per_atom": 6, "magnetic_order": "none"}, "notes_on_the_results": {"notes": ["Relaxing moves Cd atoms by up to 1.1 Å, so the values are of a face that has rearranged, and may no longer end as it was cut.", "Another cut of this face, which the learned potential puts about as low or lower, wasn't calculated to the end or failed a check.", "The remaining notes are on the crystal's structure and ground state.", "Learned potentials relaxed some other structures of this formula and put them higher, and DFT didn't calculate them, so one may still be lower."]}, "run_times": {"this_property": ["The learned potential PET-OMat, first guess at the structure, which DFT may not use (14 atoms): 9 s on 4 vCPUs (AMD EPYC).", "The learned potential PET-OMat, screening and relaxations of candidate slabs, 3 runs (at most 128 atoms): from 1.9 min (1 face) to 5.0 min (8 faces) on 16 vCPUs (AMD EPYC), summing to 9.2 min.", "r²SCAN+rVV10 single point, 3 runs (84 atoms, cell with vacuum): from 5 s (6 k-points) to 8 s (28 k-points) on one H100 GPU, summing to 19 s.", "r²SCAN+rVV10 single point, 6 runs: from 15 s (14 atoms, 42 k-points) to 6.0 min (28 atoms, 336 k-points) on 4 vCPUs, summing to 12 min.", "r²SCAN+rVV10 single point, 11 runs: from 16 s (56 atoms, 2 k-points, cell with vacuum) to 2.7 min (70 atoms, 35 k-points, cell with vacuum) on 16 vCPUs (AMD EPYC), summing to 8.7 min.", "r²SCAN+rVV10 relaxation in a fixed cell, 5 runs (6 k-points, cell with vacuum): from 33 s (42 atoms, 7 steps) to 99 s (56 atoms, 7 steps) on 16 vCPUs, summing to 5.2 min.", "r²SCAN+rVV10 relaxation in a fixed cell (84 atoms, 6 k-points, cell with vacuum, 13 steps): 11 s on one H100 GPU.", "r²SCAN+rVV10 single point with band energies, 3 runs (6 k-points, bands at 14 k-points, cell with vacuum): from 99 s (70 atoms) to 3.0 min (84 atoms) on 16 vCPUs (AMD EPYC), summing to 6.3 min.", "r²SCAN+rVV10 single point with band energies (14 atoms, 3×3×3 k-mesh, bands at 1 k-point): 7 s on 4 vCPUs (AMD EPYC 7R13).", "HSE06 single point, 4 runs: from 13 s (14 atoms, 3×3×3 k-mesh) to 1.7 min (56 atoms, 2 k-points, cell with vacuum) on 16 vCPUs, summing to 4.6 min.", "Together these used 9.9 vCPU-hours and 30 s of an H100.", "These runs were for 5 cuts of its faces together."]}}